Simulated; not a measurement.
{"series": "Loss of a proton from Ta(V) with n × glycinate, at a net charge of 0", "what_changes": "the number of ligands, n", "about": "These values are gathered from the members' own records, and the series may have further members that aren't given here. A pair of members is compared in the methods that have both. The methods disagree on it if two put it in opposite orders, each by more than any stated margin, and it's otherwise too close to tell if one is within that margin. Signs are counted likewise. A percentage is null where the mean size is within the margin. Agreement between methods doesn't show that they're right.", "quantities": [{"quantity": "pKa, with 12 outer waters", "methods_and_checks": ["Single points in def2-TZVPD and SMD water, with any CCSD(T) in a local approximation (DLPNO) and near its basis limit, on B3LYP-D4's structures and vibrations of the lowest forms that a learned potential proposed, at 25 °C. Any CCSD(T) has ωB97M-V's outer waters. All methods share their arrangements, which scatter by about 6 kJ/mol a solute, so small differences between members may be chance. Against 183 pKa values of complexes and oxoacids that were measured, or follow from measured constants, ωB97M-V's values with 12 outer waters were 1.6 powers of ten off on average (26% of their mean size), with a mean error of −0.3. The other methods' average misses were: PBE0-D3(BJ) 2.2, r²SCAN-D4 2.6, CCSD(T) 2.1 (on 81). Between like-charged cases that differ only in the ion or the ligand, the 1548 changes were off by 55% of their measured mean size, and 90% of the 1221 of a power of ten or more had the right sign. Within one oxidation state, the 563 changes were off by 80% of their measured mean size, and 85% of the 362 of a power of ten or more had the right sign. The check of ωB97M-V, whose marks were 2 powers of ten, 50% and 85%, was missed. ", "The local approximation can err more for a metal's oxo ions than for other species. On seven such reactions it was within 0.04 eV of canonical CCSD(T) for four, and off by 1.0, 2.2 and 2.3 powers of ten for the rest, the last being for HMnO₄'s pKa with no outer waters, which it puts at −2.0 against the canonical −4.3 (about 50% off)."], "members": [{"member": "n = 1", "note": "[TaO(C₂H₄NO₂)(OH)₂(H₂O)] ⇌ [TaO(C₂H₄NO₂)(OH)₃]⁻ + H⁺.", "ωB97M-V": 6.4, "PBE0-D3(BJ)": 5.7, "r²SCAN-D4": 5.2, "CCSD(T)": 8.1}, {"member": "n = 2", "note": "[TaO(C₂H₄NO₂)₂(OH)(H₂O)] ⇌ [TaO(C₂H₄NO₂)₂(OH)₂]⁻ + H⁺.", "ωB97M-V": 5.0, "PBE0-D3(BJ)": 6.2, "r²SCAN-D4": 3.7, "CCSD(T)": 6.6}], "agreement": {"margin": 0.5, "all methods": {"on_each_member's_sign": {"agree": 2, "disagree": 0}, "on_each_pair's_order": {"agree": 0, "disagree": 0, "too_close_to_tell": 1}}, "PBE0-D3(BJ) against ωB97M-V": {"on_each_member's_sign": {"agree": 2, "disagree": 0}, "on_each_pair's_order": {"agree": 0, "disagree": 0, "too_close_to_tell": 1}, "mean_difference": 0.25, "mean_absolute_difference_as_percent_of_the_mean_size": 16.7, "mean_absolute_difference_in_changes_between_members_as_percent_of_their_mean_size": 135.7}, "r²SCAN-D4 against ωB97M-V": {"on_each_member's_sign": {"agree": 2, "disagree": 0}, "on_each_pair's_order": {"agree": 1, "disagree": 0}, "mean_difference": -1.25, "mean_absolute_difference_as_percent_of_the_mean_size": 21.9, "mean_absolute_difference_in_changes_between_members_as_percent_of_their_mean_size": 7.1}, "CCSD(T) against ωB97M-V": {"on_each_member's_sign": {"agree": 2, "disagree": 0}, "on_each_pair's_order": {"agree": 1, "disagree": 0}, "mean_difference": 1.65, "mean_absolute_difference_as_percent_of_the_mean_size": 28.9, "mean_absolute_difference_in_changes_between_members_as_percent_of_their_mean_size": 7.1}}}, {"quantity": "pKa, with no outer waters", "methods_and_checks": ["Single points in def2-TZVPD and SMD water, with any CCSD(T) in a local approximation (DLPNO) and near its basis limit, on B3LYP-D4's structures and vibrations of the lowest forms that a learned potential proposed, at 25 °C. Each species' form was chosen by ωB97M-V, allowing for outer waters, and so needn't be its lowest without them, or in another method. Against 184 pKa values of complexes and oxoacids that were measured, or follow from measured constants, ωB97M-V's values with no outer waters were 3.7 powers of ten off on average (61% of their mean size), with a mean error of −1.6. The other methods' average misses were: PBE0-D3(BJ) 3.7, r²SCAN-D4 3.6, LC-ωPBE-D3(BJ) 3.8, CCSD(T) 4.3 (on 98). Between like-charged cases that differ only in the ion or the ligand, the 1583 changes were off by 91% of their measured mean size, and 87% of the 1256 of a power of ten or more had the right sign. Within one oxidation state, the 564 changes were off by 118% of their measured mean size, and 85% of the 363 of a power of ten or more had the right sign. The check of ωB97M-V, whose marks were 2 powers of ten, 50% and 85%, was missed. ", "The local approximation can err more for a metal's oxo ions than for other species. On seven such reactions it was within 0.04 eV of canonical CCSD(T) for four, and off by 1.0, 2.2 and 2.3 powers of ten for the rest, the last being for HMnO₄'s pKa with no outer waters, which it puts at −2.0 against the canonical −4.3 (about 50% off)."], "members": [{"member": "n = 1", "note": "[TaO(C₂H₄NO₂)(OH)₂(H₂O)] ⇌ [TaO(C₂H₄NO₂)(OH)₃]⁻ + H⁺.", "ωB97M-V": 4.1, "PBE0-D3(BJ)": 7.2, "r²SCAN-D4": 6.0, "LC-ωPBE-D3(BJ)": 6.8, "CCSD(T)": 7.4}, {"member": "n = 2", "note": "[TaO(C₂H₄NO₂)₂(OH)(H₂O)] ⇌ [TaO(C₂H₄NO₂)₂(OH)₂]⁻ + H⁺.", "ωB97M-V": 6.7, "PBE0-D3(BJ)": 10.0, "r²SCAN-D4": 8.5, "LC-ωPBE-D3(BJ)": 9.6, "CCSD(T)": 10.0}], "agreement": {"margin": 0.5, "all methods": {"on_each_member's_sign": {"agree": 2, "disagree": 0}, "on_each_pair's_order": {"agree": 1, "disagree": 0}}, "PBE0-D3(BJ) against ωB97M-V": {"on_each_member's_sign": {"agree": 2, "disagree": 0}, "on_each_pair's_order": {"agree": 1, "disagree": 0}, "mean_difference": 3.2, "mean_absolute_difference_as_percent_of_the_mean_size": 59.3, "mean_absolute_difference_in_changes_between_members_as_percent_of_their_mean_size": 7.7}, "r²SCAN-D4 against ωB97M-V": {"on_each_member's_sign": {"agree": 2, "disagree": 0}, "on_each_pair's_order": {"agree": 1, "disagree": 0}, "mean_difference": 1.85, "mean_absolute_difference_as_percent_of_the_mean_size": 34.3, "mean_absolute_difference_in_changes_between_members_as_percent_of_their_mean_size": 3.8}, "LC-ωPBE-D3(BJ) against ωB97M-V": {"on_each_member's_sign": {"agree": 2, "disagree": 0}, "on_each_pair's_order": {"agree": 1, "disagree": 0}, "mean_difference": 2.8, "mean_absolute_difference_as_percent_of_the_mean_size": 51.9, "mean_absolute_difference_in_changes_between_members_as_percent_of_their_mean_size": 7.7}, "CCSD(T) against ωB97M-V": {"on_each_member's_sign": {"agree": 2, "disagree": 0}, "on_each_pair's_order": {"agree": 1, "disagree": 0}, "mean_difference": 3.3, "mean_absolute_difference_as_percent_of_the_mean_size": 61.1, "mean_absolute_difference_in_changes_between_members_as_percent_of_their_mean_size": 0.0}}}]}